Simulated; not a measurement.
{"formula": "Cd2SeS", "space_group": "P-4m2", "property": "point defect", "of": {"defect": "Se on S's site"}, "method": {"name": "HSE06 supercell at one k-point, with the atoms held where r²SCAN+rVV10 left them after a search in PBEsol, and corrected for its size", "program": "VASP 6.6.1, with our DFT code for the band gap and the permittivities, and pydefect 0.10.1 for the correction"}, "notes": ["Charges from +2 to −2 were calculated, in a supercell of 48 atoms whose images lie 11.2 Å apart. There, at one mean-value k-point, away from Γ, VASP relaxed 16 defect structures with PBEsol, and then, with r²SCAN+rVV10, the best at each charge that the defect held. A relaxation stops, often at its first step in the second functional, once it is predicted to gain under 4 meV more in the first or 8 meV in the second, and that gain is counted. One that runs out of steps may have up to 50 meV left. The size correction (after Kumagai and Oba) uses a static permittivity of 9.4.", "VASP then ran HSE06 on one of the defect's structures and on the perfect cell, with the atoms held. Those are the states that were stable in r²SCAN or might become so, and the hybrid hasn't tested any other charge. The valence-band top is the perfect cell's highest level, moved by r²SCAN's step from its k-point to the true top, and the gap of 1.8 eV is HSE06's by our DFT code.", "An electron that might trap itself beside it wasn't sought. Only the nearest neighbours are listed, so longer bonds may be left out.", "The remaining notes are on the crystal's structure and ground state.", "The gap in r²SCAN+rVV10 is typically 20 to 30% too narrow, by our tests."], "values": {"host_band_gap_eV": 1.76, "stable_charges": [0], "transition_levels": []}, "structure": {"cell": {"a": 4.226, "c": 5.973}, "sites": [["Cd", "2g", 0, 0.5, 0.2621], ["Se", "1a", 0, 0, 0], ["S", "1c", 0.5, 0.5, 0.5]], "relaxed_in": "r²SCAN+rVV10", "starting_structure": "a calculated one from the Open Quantum Materials Database"}, "ground_state": {"method": "r²SCAN+rVV10", "program": "our DFT code", "energy_above_hull_meV_per_atom": 7, "magnetic_order": "none"}, "notes_on_the_results": {"notes": ["The defect is neutral at every Fermi level, with no level found in the gap. No positive state was found to be stable in the gap. No negative state was found to be stable in the gap.", "Counting from the valence-band top, the study from r²SCAN+rVV10's energies, in the same gap, has no level in the gap.", "At a charge of 0, it has 4 Cd at 2.64 Å, where S had 4 Cd at 2.55 Å."], "on_the_method": {"known_error": "This sort of defect wasn't checked systematically, but donors' levels deeper than 0.1 eV were 0.3 eV from measured ones on average, and anion vacancies' 0.5 eV."}}, "run_times": {"this_property": ["Our DFT code, r²SCAN single point, 2 runs (4 atoms): 4 s (96 k-points) and 8 s (392 k-points) on 4 vCPUs (AMD EPYC).", "Our DFT code, r²SCAN single point with band energies, 2 runs (4 atoms, 96 k-points): 6 s (bands at 3 k-points) and 7 s (bands at 78 k-points) on 4 vCPUs (AMD EPYC).", "Our DFT code, HSE06 single point with band energies (4 atoms, 245 k-points, bands at 1 k-point): 75 s on 16 vCPUs (Intel Xeon).", "Our DFT code, r²SCAN single point with band energies (4 atoms, 245 k-points, bands at 4 k-points): 10 s on 4 vCPUs (Intel Xeon).", "Our DFT code, r²SCAN DFPT Γ-point phonons, permittivity and Born charges with their ground state (4 atoms, 216 k-points, 1,000-point k-mesh for the density and further k-points of its own for the field's response): 3.3 min on 4 vCPUs (Intel Xeon).", "pydefect, finite-size charge corrections, 14 runs: 2 to 4 s each on 4 vCPUs, summing to 33 s.", "Its runs, timed or not, include those on the perfect crystal, and the semilocal search for the defect's structures."]}}